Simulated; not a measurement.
{"formula": "ZrNiPd2", "space_group": "P4/mmm", "property": "optical response and colour of a metal", "method": {"name": "r²SCAN", "program": "dft", "known_error": "In our tests on 21 metals, its reflectance near 633 nm missed the measured one by 4 percentage points in the median, but by 19 to 28 in copper, TiN and AuAl₂, and in an earlier test by 38 in VN."}, "notes": ["The spectrum is that of independent particles, without local fields or spin–orbit coupling. The free electrons' damping isn't calculated, but taken as 0.1 eV. The transitions between bands are smeared by 0.1 eV, and their lifetimes, which would smooth peaks and dips, are left out.", "A reflectance is a flat surface's at normal incidence, and the colour is that of its mirror reflection in daylight. They and ε are means over polarisations. The film is free-standing and has that mean ε, and the sunlight is AM1.5G. The sphere is far smaller than the wavelength, and a value for a range is a mean over photon energy. The dip is the lowest clear local minimum from 390 to 750 nm, and its place is only rough.", "The lowest plasmon is taken as the first energy at which ε₁ rises through zero with an ε₂ under 2, or under 5 if that zero is sharp. The strongest peak of energy loss can lie far higher. Over 8 eV ε₁ often grazes zero, so the plasmon can be many eV wide, and another zero could have counted. Its energy hasn't been tested against measurement."], "structure": {"cell": {"a": 3.909, "c": 3.928}, "sites": [["Zr", "1a", 0, 0, 0], ["Ni", "1c", 0.5, 0.5, 0], ["Pd", "2e", 0, 0.5, 0.5]], "relaxed_in": "r²SCAN", "starting_structure": "a calculated one from the Alexandria database"}, "values": {"unscreened_plasma_energy_of_free_electrons_eV": 2.53, "least_unscreened_plasma_energy_over_polarisations_eV": 2.46, "polarisation_of_plasmon_and_onset": "none, as they are those of the mean ε", "lowest_plasmon_eV": 9.4, "interband_onset_eV": null, "reflectance_percent": {"450 nm": 59, "550 nm": 64, "633 nm": 66, "650 nm": 65}, "permittivity_at_633_nm": {"ε1": 16, "ε2": 56}, "dip_in_reflectance": {"wavelength_nm": 450, "reflectance_percent": 59}, "interband_ε2": {"0.5 eV": 5.2, "0.75 eV": 10, "1 eV": 15, "1.25 eV": 17, "1.5 eV": 24, "2 eV": 54, "3 eV": 28, "5 eV": 9.6}, "colour_CIELAB": {"L*": 84, "a*": -1, "b*": 3, "C*": 3}, "sunlight_absorbed_by_an_opaque_piece_percent": 41, "daylight_through_a_10_nm_film_percent": 9, "width_of_hyperbolic_range_eV": 0.0, "absorption_of_a_small_sphere_in_water_um2_per_um3": {"400 to 700 nm": 7.5, "700 to 1350 nm": 1.4}, "mean_interband_ε2_from_800_to_2500_nm": 14}, "ground_state": {"method": "r²SCAN", "program": "dft", "energy_above_hull_meV_per_atom": 71, "magnetic_order": "none"}, "notes_on_the_results": {"notes": ["The free electrons' plasma energy is 2.53 eV (2.5 across c and 2.7 along c). The mean ε₁ first rises through zero at 0.40 eV, but with an ε₂ of 14 that is too damped to count as a plasmon. The lowest zero that is sharp, or has little loss, is the plasmon at 9.40 eV.", "Up to 8 eV, the mean ε₂ of the transitions between bands has a local peak of 57 at 1.9 eV. It is already over 1 at 0.3 eV, the lowest energy that is looked at, so no onset is given. A clear window, in which it stays under 1 just above the plasmon, is looked for only where the plasmon lies under 5 eV.", "The absorption of a small sphere of it in water has no strong, clear peak between 0.5 and 5 eV, but rises to 53 μm² per μm³ by 5 eV. The sphere's plasmon needs ε₁ near −3.5 and a small ε₂.", "From 2.74 eV to 2.86 eV, ε₁ is negative for one polarisation and positive for another, and that is the widest of several such stretches. But to count as hyperbolic it has to be larger in size than ε₂ in both, and no such range is 0.05 eV wide. Within that stretch it comes nearest at 2.80 eV, where ε is −3.4 + 29i across c and 1.2 + 24i along c."]}, "run_times": {"this_property": ["r²SCAN single point with independent-particle optics (4 atoms, 972 k-points, 486-point k-mesh for the optics, 74 bands, k·p interpolation between the k-points): 56 s on 4 vCPUs (AMD EPYC)."]}}